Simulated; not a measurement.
{"formula": "Ti4CrC5", "space_group": "R-3m", "property": "magnetic moments under pressure", "method": {"name": "r²SCAN, from cells of slightly less and more volume with the shape and atoms relaxed, at 0 K", "program": "dft", "known_error": "In our tests of r²SCAN on three strongly magnetic metals, the net moment's fall with pressure was within 12% of the measured one in two of them, but three times too small in YFe₂, and in 29 crystals whose d ln m/d ln V was 1 or more, another meta-GGA found no magnetic order in half, and typically differed by a factor of two in the rest."}, "notes": ["The remaining notes are on the crystal's structure and ground state.", "r²SCAN puts the magnetic metals Cr, Fe and Co too low in energy beside many of their compounds, so one that has been made can seem unstable, most of all where that element is among its competing phases.", "r²SCAN can give a metal moments that are too large, or that the real one lacks, and can choose the wrong order."], "caution": "The crystal's structure or ground state is in some doubt; see the notes after the results.", "values": {"log_moment_slope_with_log_volume": 1.64, "hydrostatic_bulk_modulus_GPa": 262}, "structure": {"cell": {"a": 3.04, "c": 36.906}, "sites": [["Ti", "6c", 0, 0, 0.2005], ["Ti", "6c", 0, 0, 0.3983], ["Cr", "3a", 0, 0, 0], ["C", "3b", 0, 0, 0.5], ["C", "6c", 0, 0, 0.0985], ["C", "6c", 0, 0, 0.3027]], "relaxed_in": "r²SCAN", "starting_structure": "a calculated one from the Materials Project"}, "ground_state": {"method": "r²SCAN", "program": "dft", "energy_above_hull_meV_per_atom": 30, "magnetic_order": "antiferromagnetic", "kind_of_order_is_decided_in_this_method": false}, "notes_on_the_results": {"notes": ["With 2% less and more volume (steps of 0.02 in ln V), and the shape and atoms relaxed, in the same magnetic order, the pressure changes by +5.44 and −5.02 GPa, which is a bulk modulus of 262 GPa. Each 1% of volume changes a by 0.34% and c by 0.33%.", "The integral of the spin density's size, which is 0.25 μB per atom, changes by −3.28% when squeezed and by +3.28% when stretched, so d ln m/d ln V is 1.64.", "The remaining notes are on the crystal's structure and ground state.", "The magnetic order is undecided, since the lowest states are too close to rank with confidence."]}, "run_times": {"this_property": ["r²SCAN relaxation in a fixed cell, 5 runs (20 atoms, 512 k-points, spin-polarised): from 15 s (1 step) to 37 s (4 steps) on 16 vCPUs (AMD EPYC), summing to 2.0 min."]}}